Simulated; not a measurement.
{"formula": "CaRh2Al2", "space_group": "P4/mbm", "property": "electric field gradients and quadrupole couplings", "method": {"name": "r²SCAN", "program": "dft", "known_error": "In our tests on 74 crystals, 83 quadrupole couplings of various elements lay typically 10% from the measured ones, and within 25% four times in five, though small ones can be far off."}, "notes": ["The gradients are for atoms at rest. Vzz is the tensor's principal value of largest size. A coupling is the size of eQVzz/h, for the isotope's tabulated quadrupole moment Q (Stone, IAEA, INDC(NDS)-0833, 2021)."], "caution": "Some of these results are doubtful; see the notes after them.", "values": {"sites": {"Ca": {"Vzz_1e21_V_per_m2": 8.4, "asymmetry": 0.0, "isotope": "43Ca", "quadrupole_coupling_size_MHz": 8.29, "highest_NQR_line_MHz": 1.78}, "Rh": {"Vzz_1e21_V_per_m2": -9.95, "asymmetry": 0.8}, "Al": {"Vzz_1e21_V_per_m2": -1.13, "asymmetry": 0.13, "Vzz_axis": "at right angles to c (towards a neighbouring Al)", "isotope": "27Al", "quadrupole_coupling_size_MHz": 3.99, "highest_NQR_line_MHz": 1.19}}}, "structure": {"cell": {"a": 7.437, "c": 2.913}, "sites": [["Ca", "2a", 0, 0, 0], ["Rh", "4g", 0.1528, 0.6528, 0], ["Al", "4h", 0.3629, 0.8629, 0.5]], "relaxed_in": "r²SCAN", "starting_structure": "a calculated one from the Alexandria database"}, "ground_state": {"method": "r²SCAN", "program": "dft", "energy_above_hull_meV_per_atom": 88, "magnetic_order": "none"}, "notes_on_the_results": {"notes": ["Among the atoms of Al, Vzz lies along 2 different directions.", "By Löwdin's projections, Al's p orbital along the axis of Vzz holds 0.78 electrons, and the two across it 0.73 each on average. These counts move charge from anions to cations, so they compare only between sites with like neighbours, and to about 0.03 electron. In our tests an imbalance of under 0.2 electron followed the gradient poorly.", "At Ca and Rh, a coarser mesh of k-points may change the gradient by up to a quarter, or by 0.04 × 10²¹ V/m² where it is small.", "Where the asymmetry is near 1, Vzz's sign and axis say little."]}, "run_times": {"this_property": ["r²SCAN single point with electric field gradients (10 atoms, 2,432 k-points): 11 s on 16 vCPUs (Intel Xeon).", "r²SCAN single point with electric field gradients (10 atoms, 1,080 k-points): 34 s on 4 vCPUs (Intel Xeon).", "r²SCAN single point (10 atoms, 550 k-points): 29 s on 4 vCPUs (Intel Xeon).", "Together these used 7.1 vCPU-minutes."]}}